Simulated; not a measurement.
{"film": "amorphous In–Ga oxide (In:Ga = 1:5)", "defect": "one added H", "method": "Plane-wave PAW DFT in VASP 6.6.1, with the potentials In_d, Ga_d_GW, Zn, O and H, at 450 eV, in a periodic amorphous cell of about 72 metal atoms, made self-consistent at the one k-point (¼, ¼, ¼). Each run begins with a rough one in PBEsol, which in a charged cell gives a BRMIX warning, as it starts from neutral atoms. Every run is a single point at a structure that r²SCAN relaxed in our DFT code, in a cell that a learned potential had quenched. A defect's structure is a minimum from a search about one site. It needn't be the lowest there, nor its charge the stable one. The cell has one defect for about 100 O, and a uniform background cancels any charge. Its O are matched to the perfect film's by the least movement, which also names any vacant site, and a distance from the defect is from the nearest of that site and its H. r²SCAN and LAK are meta-GGAs, and HSE06 is a screened hybrid. A quadrupole coupling, as NMR sees it, is C_Q = eQV_zz/h, where V_zz is the largest principal value in size of the electric field gradient at the nucleus, with the atoms at rest and no spin. η is that tensor's asymmetry, from 0 to 1, and near 1 the sign of C_Q means little. Q is 2.85783 for ²H, −25.58 for ¹⁷O, 772 for ¹¹⁵In, 107 for ⁷¹Ga and 122 for ⁶⁷Zn, in mb (Pyykkö, Mol. Phys. 116, 1328, 2018), the last good to 8%. The cores are frozen, so their polarisation is left out. The atoms described are any H, any hydroxyl's O, the nearest metal to any H on metal and, where electrons are trapped, the nearby metal or pair of metals whose spheres gain most s electrons in r²SCAN. Beside an H, those must also match the metals that hold the electrons in our DFT code. If that leaves no O or no metal, the most changed one is added, which is that within 4 Å whose 1s level the defect moves most, up or down. In, Ga and Zn count as bonded to O within 2.65, 2.35 and 2.5 Å, and to H within 2.45, 2.2 and 2.25, and H to O within 1.3.", "film's_making": "The film is modelled by 8 cubic, periodic and stoichiometric cells of 180 atoms, with no surface and no hydrogen of their own. A learned potential cooled each from a melt, at 10 K/ps from 1,900 to 700 K, at no pressure. r²SCAN relaxed the cells to zero pressure, though a cube keeps a shear stress of about 1 GPa, and aged them: it put a vacancy (neutral, and +2) or a proton at each O, or a hydride beside each metal atom, relaxed, undid that and relaxed again, and kept any form that was over 0.04 eV lower with no O–O or metal–metal bond. A wider search can still find lower ones. A sputtered or ALD film isn't made so, and its structure may differ.", "known_errors": "Against PySCF's r²SCAN with all electrons in 11 small molecules, the gradients at In, Ga and Zn were on average 10 to 12% too small with the usual potentials, and 2 to 4% with semicore ones, which free the next s and p shells. With either they were about 4% too small at O, and 3% too large at H. In four cells of amorphous InGaZnO₄, semicore potentials raised In's by 10%, Ga's by 9% and Zn's by 4%. No value here is corrected for that. In five defects' cells with the usual potentials, a cutoff of 600 eV or four k-points moved an element's in r²SCAN by under 1% on average. No larger cell was tried, and no second code has repeated a film.", "lab_check": "Against seven measured couplings of Zn, Ga and O in crystalline oxides and hydroxides, r²SCAN's median miss was 20%, which misses our bar of 15%, LAK's 20% and HSE06's 18%. r²SCAN's were 20 to 26% too small at three Ga, 43% at the one Zn, and up to 17% too large at three O. With semicore potentials, which we tried afterwards, its median miss was 18%. We found none at In or H, or in a film.", "series": "Quadrupole couplings: added H atoms in amorphous In–Ga oxide (In:Ga = 1:5)", "cell": {"name": "cell 4, site 73", "atoms_with_no_defect": "In12 Ga60 O108", "side_Å": 13.06, "film's_density_g/cm³": 5.5}, "charge": "−1", "hydrogen_is": "H on metal", "atoms_within_4_Å_of_the_defect_or_described_below,_by_their_numbers_in_this_cell,_xyz_in_Å": "H 180: 0.00 0.00 0.00; Ga 42: 0.64 1.12 0.93; In 4: 0.76 -1.80 -1.29; O 144: 0.11 -2.48 0.69; O 80: -1.33 -1.29 -1.87; O 107: 1.56 0.17 2.22; O 108: -0.76 2.19 1.50; O 156: 1.66 2.21 -0.17; O 170: 2.56 -0.83 -0.76; O 76: -1.19 2.26 -1.31; O 73: -2.92 0.43 0.24; Ga 30: -2.14 2.13 0.26; In 3: 0.51 -1.62 2.59; Ga 67: 2.93 1.03 -0.94; Ga 69: -2.93 -0.44 -1.37; Ga 27: 0.63 2.69 -1.74; O 93: 1.73 1.32 -2.51; O 98: -1.52 -1.12 2.80; Ga 61: -3.03 -0.58 1.83; Ga 17: -1.56 -3.22 0.70; O 149: -3.08 -2.17 0.64", "about_this_form": ["This form came from a search for H on metal, which usually isn't the lowest at this charge: in r²SCAN a hydroxyl beside a metal–metal bond is often lower."], "nuclei": [{"nucleus": "²H of atom 180", "is": "an H on metal", "neighbours_(and_how_many_O_each_metal_has)": "Ga at 1.59 Å (3 O), In at 2.34 Å (5 O); nearest O at 2.57 and 2.63 Å", "C_Q_MHz": {"r²SCAN": 0.073, "LAK": 0.076, "HSE06": 0.074}, "η": {"r²SCAN": 0.1, "LAK": 0.1, "HSE06": 0.1}}, {"nucleus": "¹⁷O of atom 108", "is": "the most changed O within 4 Å", "neighbours_(and_how_many_O_each_metal_has)": "Ga at 1.85 Å (3 O), Ga at 1.86 Å (4 O), Ga at 1.97 Å (5 O)", "from_the_defect_Å": 2.76, "in_the_perfect_film": "Ga at 1.84 Å (4 O), Ga at 1.89 Å (4 O), Ga at 1.91 Å (4 O)", "moved_from_there_Å": 0.23, "in_the_perfect_film_in_r²SCAN": {"C_Q_MHz": 5.93, "η": 0.35}, "C_Q_MHz": {"r²SCAN": 4.65, "LAK": 4.38, "HSE06": 4.81}, "η": {"r²SCAN": 0.31, "LAK": 0.33, "HSE06": 0.31}}, {"nucleus": "⁷¹Ga of atom 42", "is": "the nearest metal to an H on metal", "neighbours": "O at 1.85, 1.85 and 1.85 Å; H at 1.59 Å; nearest metal Ga at 2.96 Å", "from_the_defect_Å": 1.59, "in_the_perfect_film": "O at 1.81, 1.81, 1.84 and 1.89 Å; nearest metal Ga at 3.03 Å", "moved_from_there_Å": 0.96, "in_the_perfect_film_in_r²SCAN": {"C_Q_MHz": 17.7, "η": 0.52}, "C_Q_MHz": {"r²SCAN": -7.4, "LAK": -7.1, "HSE06": -7.5}, "η": {"r²SCAN": 0.75, "LAK": 0.77, "HSE06": 0.73}}], "other_atoms_within_4_Å": {"columns": "the atom (and its neighbours), its distance from the defect in Å, C_Q in MHz in the perfect film in r²SCAN, the same here in r²SCAN, LAK and HSE06, and η here in r²SCAN", "rows": ["In 4 (5 O and 1 H, was 5 O) 2.34 137 129 128 137 0.76", "O 144 (In2Ga) 2.57 5.71 5.89 5.50 6.11 0.15", "O 80 (InGa2) 2.63 5.08 4.38 4.18 4.55 0.64", "O 107 (InGa2) 2.72 6.43 5.74 5.34 5.96 0.34", "O 156 (Ga3) 2.77 4.25 3.60 3.38 3.71 0.27", "O 170 (InGa2) 2.80 6.13 5.92 5.50 6.17 0.34", "O 76 (Ga3) 2.87 4.82 5.02 4.71 5.21 0.64", "O 73 (Ga3) 2.96 5.31 5.26 4.83 5.50 0.16", "Ga 30 (4 O) 3.03 -11.7 -10.4 -10.4 -10.7 0.68", "In 3 (5 O) 3.10 -161 -170 -170 -178 0.60", "Ga 67 (5 O) 3.25 -7.7 -8.0 -7.9 -8.2 0.93", "Ga 69 (4 O) 3.27 -12.2 13.3 13.3 13.9 0.91", "Ga 27 (5 O) 3.27 -7.9 10.3 10.3 10.7 0.93", "O 93 (Ga3) 3.32 4.36 4.67 4.33 4.89 0.86", "O 98 (InGa2) 3.37 5.14 5.10 4.80 5.32 0.14", "Ga 61 (5 O) 3.59 -12.7 -12.9 -12.9 -13.2 0.60", "Ga 17 (4 O) 3.65 -18.4 -18.2 -18.1 -19.0 0.64", "O 149 (InGa2) 3.82 3.62 3.51 3.41 3.54 0.47"]}, "run_times": ["r²SCAN ground state, with core levels and field gradients, in VASP, 2 runs (180 to 181 atoms): 686 to 882 s each on 16 vCPUs (AMD EPYC, Intel Xeon).", "LAK ground state, with core levels and field gradients, in VASP (181 atoms): 756 s on 16 vCPUs (Intel Xeon).", "HSE06 ground state, with core levels and field gradients, in VASP (181 atoms): 2,811 s on 16 vCPUs (AMD EPYC)."]}